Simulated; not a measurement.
{"formula": "Zn3(PO4)2", "space_group": "P2_1/c", "property": "Bader charges", "method": {"name": "r²SCAN, with Bader's analysis of the density", "program": "our DFT code", "known_error": "In our tests on over 100 crystals, our DFT code's and VASP's mean charges of an element differed by 0.01 e in the median, and by about 0.3 e at most, in perchlorates, where our DFT code's match a calculation with all the electrons."}, "notes": ["A Bader charge is not an oxidation state: in a salt it's usually smaller, and in an alloy it also counts how the atoms share the space.", "Our own script averages the atoms' charges, and gives any maximum of the density on a bond between two like atoms of a non-metal or metalloid to those atoms.", "The remaining notes are on the crystal's structure and ground state.", "A crystal with this formula and space group has been made, but this one began from another, predicted structure, and needn't have the same arrangement of atoms.", "The gap in r²SCAN is typically 20 to 30% too narrow, by our tests."], "caution": "The crystal's structure or ground state is in some doubt; see the notes after the results.", "structure": {"cell": {"a": 4.886, "b": 9.214, "c": 8.071, "beta": 126.95}, "sites": [["Zn", "2a", 0, 0, 0], ["Zn", "4e", 0.1515, 0.1295, 0.6592], ["P", "4e", 0.3402, 0.6837, 0.3392], ["O", "4e", 0.0858, 0.5867, 0.1517], ["O", "4e", 0.2113, 0.6594, 0.8032], ["O", "4e", 0.3114, 0.1786, 0.126], ["O", "4e", 0.381, 0.6213, 0.5314]], "relaxed_in": "r²SCAN", "starting_structure": "a calculated one from the Alexandria database"}, "values": {"mean_charges_e": {"Zn": 1.43, "P": 3.87, "O": -1.51}, "mean_basin_volumes_Å3": {"Zn": 9.7, "P": 2.7, "O": 13.8}}, "ground_state": {"method": "r²SCAN", "program": "our DFT code", "energy_above_hull_meV_per_atom": 8, "magnetic_order": "none"}, "notes_on_the_results": {"notes": ["The remaining notes are on the crystal's structure and ground state.", "The crystal lies 8 meV per atom above another structure of this formula, a measured one (COD 1534346) in space group C2/c."]}, "run_times": {"this_property": ["Our DFT code, r²SCAN single point with Bader charges (26 atoms, 120 k-points): 21 s on 16 vCPUs (Intel Xeon)."]}}